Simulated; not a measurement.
{"what": "The least recoil energy that knocks SO₃ off a surface, as in sputtering and in the ion step of plasma atomic layer etching", "surface": "a monolayer of MoS₂, then modified (S replaced by 2 O: 8 in the cell, or 5.7 per nm²)", "kick": "It's given to the group SO₃, led by its S, with ligands that it shared with its neighbours, along the outward normal. All its atoms get the same velocity, whereas a real collision usually hits one. Of a recoil of the S alone, only 40% would be the motion of the group as a whole, so its threshold could be quite different.", "series": "Other records change the material, its ending, the modifier, its coverage, the kicked atoms or the angle.", "method": "Born–Oppenheimer molecular dynamics in plane-wave PAW DFT, with r²SCAN in VASP, a cutoff of 400 eV and no dipole correction. It has Γ alone, Gaussian smearing of 0.08 eV, whose free energy it follows, and the PAW files Mo, O and S.", "search": "The kicked atoms are given one common velocity, and the rest start still, at 0 K. Velocity Verlet moves them on VASP's forces, with no thermostat and a time step that keeps each move under about 0.1 Å. As bonds stretch, the electrons are solved again from spin-polarised starts, and a lower state is taken. A trial near the threshold then goes back to about where that state became the lower. The energy that it still gains is added to the outward motion of the kicked atoms and their ligands. A trial ends once the leading atom has turned back, or has come clear, with whatever it carries, by 2.5 Å more than the covalent radii's sum and at least 4 Å, or by 0.8 Å less once it's over the whole slab and pulled by under 0.2 eV/Å. One that does neither in 1.6 ps or 700 steps, or that nears the slab's next image, counts as not leaving. One that is clear counts as leaving if it has energy to spare. That is its kinetic energy along the normal, less the binding that remains and the numerical drift of the total energy, of which a hot molecule, or one with atoms that weren't kicked, is charged only its rise's share. The binding comes from the slab and the fragment calculated apart, each neutral and as it stands. Kicks are tried until one that takes it off and one that doesn't lie within 6%. That assumes that a stronger kick never does less, which can fail where the atom runs into others or can take them with it. Where that seemed likely, a weaker kick was tried too.", "limits": "This is one site and one direction, and counts only the first flight. What leaves is taken to be neutral, and the electrons stay in their lowest state that was found. Their total spin is free to change, which a real flight may be too quick for, and would then cost more. There are no vibrations, which would spread the threshold, and no spin–orbit coupling, which would lower it for a heavy open-shell atom. It isn't the ion energy at which sputtering begins, since an ion passes on only part of its energy, and that has to be turned outwards.", "check_against_measurements": "Three thresholds in r²SCAN were checked against electron-beam damage. A threshold's largest part is the energy to free an atom, which was checked by 24 elements' cohesive energies, without zero-point or spin–orbit terms. In r²SCAN those are a mean of 0.36 eV (6%) off, and the differences between elements 0.51 eV (25%), of which 94% have the right sign. The three thresholds meet the marks that were set beforehand, and those differences miss theirs, of 20%. Neither check has a surface of this sort, so it's unchecked.", "slab": "Mo₁₆O₁₆S₂₄, over 140 Å². The sheet has the bulk crystal's lattice, and hangs free. The modified layer is the lowest, in r²SCAN+rVV10 in our DFT code, of those that learned potentials proposed after 33,005 trial structures. A plasma leaves a layer that is less ordered, and often thicker. Its lattice is r²SCAN+rVV10's, from our DFT code. Its free atoms were relaxed in r²SCAN in VASP, to a largest force of 0.03 eV/Å.", "threshold_in_r²SCAN": {"between_eV": [1.902, 2.007], "found": "where the spare energy vanishes, by interpolation", "the_S_leaves_just_above_it_as": "SO₃", "ratio_to_the_frozen_removal_energy": 0.58}, "the_kicked_atoms": {"about": "In r²SCAN, before the kick. Bonds are judged by distance, up to 1.25 times the covalent radii's sum, but none is counted between a compound's cations, and only one for an H on a non-metal. Bader's charges scatter by about 0.1 e between like atoms.", "kicked_mass_Da": 80.1, "depth_of_the_S_under_the_highest_atom_Å": 0.71, "bonds_to_the_rest_Å": {"S–O": [1.63], "O–Mo": [2.09]}, "bonds_within_the_group_Å": {"S–O": [1.42, 1.42, 1.51]}, "Bader_charges_e": {"the_kicked_S": 3.93, "the_whole_group": 0.02, "mean_of_the_atoms_that_hold_it": {"Mo": 1.48, "O": -1.2}}, "the_slab's_gap_on_these_k_points_eV": 1.0}, "frozen_removal_energy": {"about": "The energy to take the kicked atoms far away with every atom frozen, theirs and the slab's, as single points on the r²SCAN structure. The slab and the free atoms are each neutral, and each the lowest that a few starting spins led to. The other methods start from r²SCAN's electronic states, and only rVV10 has long-range dispersion. Nothing relaxes, so it's more than a desorption energy.", "eV": {"r²SCAN": 3.27, "r²SCAN+rVV10": 3.6, "PBEsol": 3.18, "RPBE": 1.91, "HSE06": 3.36}, "the_methods": "agree that it costs energy", "spread_eV": 1.69, "spread_%_of_r²SCAN's": 51.7, "moments_in_r²SCAN_μB": {"free SO₃": 0, "the slab that is left": 0.0}}, "trials_in_r²SCAN": [{"kick_eV": 1.902, "outcome": "SO₃ comes clear, but would fall back", "after_fs": 257, "steps_calculated": 87, "highest_rise_of_the_group's_centre_Å": 2.47, "binding_that_remains_eV": 0.05, "spare_eV": 0.0, "drift_of_the_total_energy_%_of_the_kick": 10.6}, {"kick_eV": 2.007, "outcome": "SO₃ leaves", "after_fs": 236, "steps_calculated": 80, "highest_rise_of_the_group's_centre_Å": 2.52, "binding_that_remains_eV": 0.04, "spare_eV": 0.2, "drift_of_the_total_energy_%_of_the_kick": 9.6}, {"kick_eV": 2.923, "outcome": "SO₃ leaves", "after_fs": 101, "steps_calculated": 35, "highest_rise_of_the_group's_centre_Å": 1.87, "binding_that_remains_eV": 0.1, "spare_eV": 0.89, "drift_of_the_total_energy_%_of_the_kick": 3.7}, {"kick_eV": 4.871, "outcome": "SO₃ leaves", "after_fs": 78, "steps_calculated": 31, "highest_rise_of_the_group's_centre_Å": 2.19, "kinetic_energy_along_the_normal_eV": 2.85, "binding_that_remains_eV": 0.04, "spare_eV": 2.71, "drift_of_the_total_energy_%_of_the_kick": 2.5}], "the_slowest_flight_that_left": {"about": "In r²SCAN, after the kick of 2.007 eV. The rise, the kinetic energy and the pull are along the normal, for the centre of mass of the kicked atoms with any ligands that hung on them, less any that have broken away. Their moment is that within the PAW spheres, which hold only part of it.", "columns": ["fs", "rise_Å", "kinetic_energy_eV", "the_cell's_potential_energy_eV", "pull_back_eV_per_Å", "moment_μB"], "rows": [[29.04, 0.53, 0.8, 1.08, 2.16, 0.0], [74.04, 1.03, 0.44, 0.65, -0.02, 0.0], [122.04, 1.51, 0.36, 0.3, 0.16, 0.0], [179.04, 2.02, 0.33, 0.57, 0.05, 0.0], [236.04, 2.52, 0.81, 0.03, 0.0]], "hardest_pull_eV_per_Å": 2.89, "at_a_rise_of_Å": 0.29, "as_SO₃_comes_clear": {"angle_from_the_normal_deg": 9, "kinetic_energy_of_its_sideways_motion_eV": 0.01, "kinetic_energy_of_its_rotation_and_vibration_eV": 0.35, "kinetic_energy_of_the_slab_eV": 0.71, "largest_move_of_an_atom_of_the_slab_Å": 0.86}}, "tests_of_the_method": {"The frozen removal energy in r²SCAN on a shifted 2×2 mesh": {"eV": 3.3, "difference_eV": 0.03, "difference_%": 1.0}}, "structure": {"about": "In Å, with atoms counted from 0.", "cell": [[12.693, 0.0, 0.0], [-6.346, 10.992, 0.0], [0.0, 0.0, 19.1]], "symbols": ["S", "S", "S", "S", "S", "S", "S", "S", "S", "S", "S", "S", "S", "S", "S", "S", "Mo", "Mo", "Mo", "Mo", "Mo", "Mo", "Mo", "Mo", "S", "S", "S", "O", "O", "O", "O", "Mo", "Mo", "Mo", "Mo", "Mo", "Mo", "Mo", "Mo", "S", "S", "O", "S", "O", "O", "O", "S", "O", "S", "O", "O", "O", "O", "O", "O", "O"], "positions": [[1.559, 0.967, 1.941], [0.019, 3.637, 1.986], [-1.565, 6.365, 1.919], [-3.201, 9.148, 1.993], [4.755, 0.929, 1.816], [3.13, 3.718, 2.057], [1.683, 6.475, 2.303], [0.012, 9.076, 2.02], [7.958, 0.904, 1.862], [6.311, 3.68, 1.974], [4.72, 6.454, 1.998], [3.2, 9.103, 1.994], [11.192, 0.993, 2.238], [9.535, 3.615, 1.883], [7.922, 6.42, 1.99], [6.308, 9.202, 2.069], [0.17, 1.902, 3.729], [-1.63, 4.543, 3.478], [-3.137, 7.272, 3.523], [-4.744, 10.145, 3.556], [3.228, 1.784, 3.466], [1.469, 4.545, 3.66], [-0.132, 7.244, 3.643], [-1.577, 10.139, 3.479], [1.629, 6.449, 6.439], [-3.128, 9.189, 5.085], [3.178, 3.585, 5.12], [-0.079, 3.708, 4.652], [-0.286, 1.467, 5.713], [1.792, 0.926, 4.616], [0.857, 6.026, 5.071], [3.334, 7.407, 3.777], [1.606, 10.104, 3.494], [-0.019, 12.76, 3.428], [-1.573, 15.613, 3.576], [6.344, 7.304, 3.562], [4.651, 10.074, 3.631], [3.037, 12.841, 3.548], [1.639, 15.519, 3.497], [4.746, 12.08, 6.355], [6.328, 9.184, 5.139], [1.483, 11.924, 4.566], [7.981, 6.342, 5.098], [3.161, 14.638, 4.59], [3.142, 9.256, 4.659], [2.823, 7.087, 5.778], [-0.005, 9.237, 5.089], [4.894, 10.916, 7.152], [0.047, 14.557, 5.073], [0.805, 7.392, 7.106], [1.967, 5.245, 7.109], [4.784, 0.913, 4.545], [4.907, 6.399, 4.675], [4.022, 13.191, 6.853], [4.0, 11.625, 4.987], [-1.691, 6.318, 4.63]], "held_atoms": [], "kicked_atoms": [24, 49, 50, 45], "direction_of_the_kick": [0, 0, 1], "moves_of_over_0.2_Å_by_the_end_of_the_trial_at_2.007_eV": {"S 0": [-0.02, -0.09, 0.28], "S 2": [-0.19, -0.04, 0.04], "S 3": [-0.1, 0.0, 0.29], "S 4": [0.04, 0.0, 0.2], "S 6": [-0.07, -0.03, -0.47], "S 8": [0.04, 0.12, 0.18], "S 9": [0.14, -0.04, 0.17], "S 12": [-0.03, 0.02, 0.29], "S 13": [-0.01, -0.04, 0.27], "S 14": [0.04, -0.05, 0.26], "S 15": [0.03, 0.02, 0.22], "Mo 18": [0.02, 0.0, 0.23], "Mo 19": [-0.05, -0.01, 0.33], "Mo 21": [0.06, 0.13, -0.26], "Mo 22": [0.14, -0.05, -0.23], "S 24": [0.39, 0.21, 2.63], "S 25": [0.04, -0.01, 0.27], "S 26": [-0.08, 0.18, -0.06], "O 27": [0.18, 0.19, 0.0], "O 28": [-0.18, 0.26, 0.16], "O 29": [-0.02, 0.05, 0.27], "O 30": [0.6, 0.37, -0.49], "Mo 31": [-0.18, -0.1, -0.35], "Mo 33": [0.02, 0.0, 0.21], "Mo 37": [0.0, 0.01, 0.32], "Mo 38": [0.05, 0.0, 0.3], "S 40": [-0.16, -0.12, 0.19], "S 42": [-0.05, 0.04, 0.23], "O 43": [0.13, 0.06, 0.24], "O 44": [-0.12, -0.28, -0.08], "O 45": [-0.42, -0.19, 4.66], "S 46": [0.08, -0.2, -0.04], "O 47": [0.15, 0.08, 0.22], "O 49": [0.42, 0.24, 1.29], "O 50": [0.36, 0.14, 1.39], "O 52": [-0.26, 0.01, -0.07], "O 53": [-0.27, -0.14, 0.17], "O 54": [-0.03, -0.15, 0.23], "O 55": [0.24, 0.02, 0.0]}}, "run_times": ["r²SCAN relaxation in VASP (56 atoms): 1,027 s on 16 vCPUs (AMD EPYC).", "single point in VASP (r²SCAN), 8 runs (52 to 56 atoms): 101 to 419 s each on 16 vCPUs (AMD EPYC, Intel Xeon).", "single points of a free atom or molecule in VASP, in several spin states (r²SCAN), 5 runs (4 atoms): 38 to 91 s each on 16 vCPUs (AMD EPYC).", "a leg of a r²SCAN trajectory in VASP, 5 runs (56 atoms): 2,386 to 4,840 s each on 16 vCPUs (AMD EPYC, Intel Xeon).", "single points in VASP (r²SCAN, r²SCAN+rVV10, PBEsol, RPBE), 2 runs (52 to 56 atoms): 144 to 206 s each on 16 vCPUs (AMD EPYC, Intel Xeon).", "single points of a free atom or molecule in VASP, in several spin states (r²SCAN, r²SCAN+rVV10, PBEsol, RPBE) (4 atoms): 82 s on 16 vCPUs (AMD EPYC).", "r²SCAN single point in VASP, with Bader's charges by critic2 (56 atoms): 128 s on 16 vCPUs (AMD EPYC).", "single points in VASP (r²SCAN, HSE06), 2 runs (52 to 56 atoms): 349 to 515 s each on 16 vCPUs (AMD EPYC).", "single points of a free atom or molecule in VASP, in several spin states (r²SCAN, HSE06) (4 atoms): 81 s on 16 vCPUs (AMD EPYC)."]}